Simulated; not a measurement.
{"formula": "Pd3Ag", "space_group": "I4/mmm", "property": "orbital make-up of the electronic states", "method": {"name": "r²SCAN, with Löwdin's projections of the states", "program": "our DFT code", "known_error": "In our tests on 61 crystals, our DFT code and VASP agreed within 0.05 eV on a centre and 1 point on a share nine times in ten, but another choice of orbitals often changes a share by 10 to 60% of itself, and typically moves a centre by 0.1 eV, or by 0.3 for an early metal's d and 0.7 for a metal's p."}, "notes": ["Our DFT code projects the states on free atoms' orbitals, made orthogonal by Löwdin's method, and our own script averages over energy, so counts and shares are approximate.", "A shell's centre is the mean energy of the middle 80% of its filled states, over all its element's atoms, and its marks are the means around their 10% and 90% points. Its count includes its share of the bonds, so a formally empty shell has one too.", "Energies are from the Fermi level, and states are counted down to −12 eV. A shell may have gaps between its marks, so its centre is a mean and needn't be a level. Weight in a distant band can pull a mark far out, and the centre too.", "Densities of states are of both spins, and are converged to about 5%, except beside narrow peaks and in dips. Those at the Fermi level are averaged over about 0.1 eV, so beside a steep edge they take in its tail.", "The rest of the states lies in shells that aren't named, such as most elements' outer s, or in no orbital, as between the atoms. Most metals' empty p shells aren't projected on, so their neighbours' counts and shares take in part of that weight."], "caution": "The crystal's structure or ground state is in some doubt; see the notes after the results.", "values": {"filled_shells": {"Pd 4d": {"electrons_per_atom": 9.4, "centre_eV": -2.23, "lower_mark_eV": -4.5, "upper_mark_eV": -0.5}, "Ag 4d": {"electrons_per_atom": 9.8, "centre_eV": -4.15, "lower_mark_eV": -5.2, "upper_mark_eV": -1.8}}, "states_at_the_fermi_level_per_eV_per_atom": 1.04, "mean_states_per_eV_per_atom_in_ranges_from_the_fermi_level": {"−1.5 to 0 eV": 1.85, "−0.3 to 0 eV": 1.4, "0 to 0.3 eV": 0.71, "0 to 1.5 eV": 0.35}, "shares_at_the_fermi_level_percent": {"Pd 4d": 91, "Ag 4d": 3, "the rest": 7}, "states_at_the_fermi_level_per_eV_per_atom_of_its_element": {"Pd 4d": 1.26, "Ag 4d": 0.11}}, "structure": {"cell": {"a": 3.937, "c": 7.985}, "sites": [["Pd", "2a", 0, 0, 0], ["Pd", "4d", 0, 0.5, 0.25], ["Ag", "2b", 0, 0, 0.5]], "relaxed_in": "r²SCAN", "starting_structure": "a calculated one from the Alexandria database"}, "ground_state": {"method": "r²SCAN", "program": "our DFT code", "energy_above_hull_meV_per_atom": 15, "magnetic_order": "ferromagnetic", "kind_of_order_is_decided_in_this_method": false}, "notes_on_the_results": {"notes": ["Within 1.5 eV of the Fermi level the density of states, per eV and atom and averaged over about 0.1 eV, is highest (2.34) at −1.15 eV. Within 1.5 eV of the Fermi level it is lowest (0.24) at +0.90 eV.", "The remaining notes are on the crystal's structure and ground state.", "The magnetic order is undecided, since the lowest states are too close to rank with confidence. DFT often gives a metal weak moments that the real one lacks, so this one's may not be real."]}, "run_times": {"this_property": ["Our DFT code, r²SCAN single point with density of states (4 atoms, 10×10×10 k-mesh, 19×19×19 k-mesh for the density of states, spin-polarised): 28 s on 16 vCPUs (Intel Xeon)."]}}